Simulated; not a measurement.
{"formula": "Rb3TeF7", "space_group": "P4/mbm", "property": "relaxed structure and formation energy", "method": {"name": "r²SCAN", "program": "dft", "known_error": "On oxides and halides in our tests, it missed measured formation enthalpies by 0.07 eV per atom and volumes by 1% on average. Its competing phases and elements may have used any of our builds. Put on one zero, their energies agreed within 0.13 meV per atom in nine of ten, but about one magnetic run in fifty ended in another state."}, "notes": ["A learned potential took the relaxation's first steps, and DFT finished it. No distortion of lower symmetry was looked for, except any that an order of spins or orbitals brings, so the crystal may be unstable against one.", "The values with spin–orbit coupling rest on a further run, with no atom moved. All the others leave it out.", "The hull is built from a list of measured and predicted phases of these elements, in the same method. Most of those were relaxed by a learned potential and then loosely by DFT, which in a few left the potential's cell as it was.", "A label such as Rb1 counts that element's sites, in the structure's order.", "The formation energy is relative to bcc Rb, trigonal Te and F₂ molecules.", "Our list of phases has no other structure of this formula, so none was compared.", "The gap of a halide in r²SCAN is typically 25 to 35% too narrow, by our tests.", "With spin–orbit coupling a gap in r²SCAN is usually too narrow, so it needn't be nearer the real one than the gap without."], "values": {"formation_energy_eV_per_atom": -2.627, "energy_above_hull_meV_per_atom": 57, "cohesive_energy_eV_per_atom": 3.6, "band_gap_eV": 4.27, "gap_is_direct": false, "least_direct_gap_eV": 4.42, "density_g_per_cm3": 4.03, "volume_Å3_per_atom": 19.38, "magnetic_order": "none", "formation_energy_with_spin_orbit_eV_per_atom": -2.619, "band_gap_with_spin_orbit_eV": 4.09, "least_direct_gap_with_spin_orbit_eV": 4.17, "dimensions_of_bonding": 3, "is_polar": false, "nearest_neighbours_Å": {"Te–F": 2.07, "Rb–F": 2.75}, "neighbours": {"Rb1": "6 F (4 at 3.05 and 2 at 3.11 Å) [RbF₆ octahedron; 8 more F at 3.65 Å]", "Rb2": "10 F at 2.75 to 3.11 Å", "Te": "6 F (4 at 2.07 and 2 at 2.08 Å) [TeF₆ octahedron, angles 84 to 96°]", "F1": "6 Rb (4 at 3.01 and 2 at 3.11 Å)", "F2": "1 Te at 2.08 Å and 4 Rb (2 at 3.05 and 2 at 3.11 Å)", "F3": "1 Te at 2.07 Å and 3 Rb (1 at 2.75 and 2 at 3.04 Å)"}, "lowest_mixture_of_other_formulas": [{"formula": "RbTeF5", "space_group": "Pnma", "share_of_atoms": 0.636, "formation_energy_eV_per_atom": -2.576, "structure_is_from": "the Materials Project"}, {"formula": "RbF", "space_group": "Fm-3m", "share_of_atoms": 0.364, "formation_energy_eV_per_atom": -2.87, "structure_is_from": "the Materials Project"}], "energy_above_that_mixture_meV_per_atom": 57}, "structure": {"cell": {"a": 8.278, "c": 6.222}, "sites": [["Rb", "2a", 0, 0, 0], ["Rb", "4h", 0.189, 0.689, 0.5], ["Te", "2d", 0, 0.5, 0], ["F", "2b", 0, 0, 0.5], ["F", "4g", 0.1773, 0.6773, 0], ["F", "8k", 0.382, 0.882, 0.2483]], "relaxed_in": "r²SCAN", "before_relaxation": {"source": "a calculated one from the Alexandria database", "space_group": "P4/mbm", "cell": {"a": 8.496, "c": 6.296}, "sites": [["Rb", "2a", 0, 0, 0], ["Rb", "4h", 0.1932, 0.6932, 0.5], ["Te", "2d", 0, 0.5, 0], ["F", "2b", 0, 0, 0.5], ["F", "4g", 0.1741, 0.6741, 0], ["F", "8k", 0.3833, 0.8833, 0.2453]]}}, "notes_on_the_results": {"notes": ["The relaxed crystal is itself among the listed phases, one from Alexandria.", "No moments survive from a start with parallel spins.", "The band gap is indirect, from Z to M. The least direct gap lies at M."]}, "run_times": {"relaxation_and_ground_state": ["The learned potential PET-MAD, first guess at the structure, which DFT may not use (22 atoms): 11 s on 4 vCPUs (Intel Xeon).", "r²SCAN single point, 3 runs (22 atoms): from 22 s (24 k-points, spin-polarised) to 57 s (96 k-points) on 4 vCPUs (Intel Xeon), summing to 1.8 min.", "r²SCAN relaxation (22 atoms, 24 k-points, 5 steps): 32 s on 4 vCPUs (Intel Xeon).", "r²SCAN single point with band energies, 2 runs (22 atoms, 24 k-points): 12 s (bands at 32 k-points) and 24 s (bands at 59 k-points) on 16 vCPUs (Intel Xeon).", "r²SCAN+SOC single point with band energies, 2 runs (22 atoms, 16 k-points): 25 s (with a search for the band edges over many further k-points) and 31 s (bands at 11 k-points) on 16 vCPUs (Intel Xeon).", "Together these used 35 vCPU-minutes."]}}